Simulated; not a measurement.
{"formula": "Fe3Co5", "space_group": "Amm2", "property": "magnetic ground state among collinear orders", "method": {"name": "r²SCAN", "program": "dft", "known_error": "On metals of V to Ni other than oxides and halides in our tests, it told rightly whether a magnet has a net moment or is an antiferromagnet in 82 of 96, made strong magnets' net moments 14% too large on average, and gave moments to 13 of 22 that have no magnetic order. Its competing phases and elements may have used any of our builds. Put on one zero, their energies agreed within 0.13 meV per atom in nine of ten, but about one magnetic run in fifty ended in another state."}, "notes": ["The moments are spins alone, and a site's is that within a sphere whose radius is about 0.4 of its atom's shortest bond.", "A label such as Fe1 counts that element's sites, in the structure's order.", "Moments that are too large can reverse the polarisation's sign, as they do in iron.", "r²SCAN puts the magnetic metals Cr, Fe and Co too low in energy beside many of their compounds, so one that has been made can seem unstable, most of all where that element is among its competing phases.", "In our tests r²SCAN made most magnetic metals' net moments too large, a few by over half. A weak moment can be several times too large, and even a large one may not be real."], "caution": "Some of these results are doubtful; see the notes after them.", "values": {"magnetic_order": "ferromagnetic", "kind_of_order_is_decided_in_this_method": true, "net_moment_μB_per_formula_unit": 18.04, "magnetisation_T": 2.33, "site_moments_μB": {"Fe1": 2.89, "Fe2": 2.97, "Co1": 2.0, "Co2": 2.02, "Co3": 2.06}, "spin_polarisation_at_fermi_level_percent": -60, "list_of_orders": [{"order": "parallel spins", "energy_meV_per_magnetic_atom": 0}, {"order": "spins opposed in none of the Co3–Fe1 pairs at 2.43 Å, none of the Co2–Co3 pairs at 2.43 Å, none of the Co1–Fe2 pairs at 2.44 Å and half of the Co2–Fe2 pairs at 2.45 Å", "energy_meV_per_magnetic_atom": 190}, {"order": "spins opposed in none of the Co3–Fe1 pairs at 2.43 Å, all of the Co2–Co3 pairs at 2.43 Å, none of the Co1–Fe2 pairs at 2.44 Å and half of the Co2–Fe2 pairs at 2.45 Å", "energy_meV_per_magnetic_atom": 206}, {"order": "spins opposed in all of the Co3–Fe1 pairs at 2.43 Å, none of the Co2–Co3 pairs at 2.43 Å, none of the Co1–Fe2 pairs at 2.44 Å and none of the Co2–Fe2 pairs at 2.45 Å", "energy_meV_per_magnetic_atom": 218}, {"order": "Co opposed to Fe (spins opposed in all of the Co3–Fe1 pairs at 2.43 Å, none of the Co2–Co3 pairs at 2.43 Å, all of the Co1–Fe2 pairs at 2.44 Å and all of the Co2–Fe2 pairs at 2.45 Å)", "energy_meV_per_magnetic_atom": 435}]}, "structure": {"cell": {"a": 2.809, "b": 11.294, "c": 5.693}, "sites": [["Fe", "2a", 0, 0, 0], ["Fe", "4e", 0.5, 0.1253, 0.2621], ["Co", "2a", 0, 0, 0.508], ["Co", "4d", 0, 0.2512, 0.5077], ["Co", "4e", 0.5, 0.126, 0.7585]], "relaxed_in": "r²SCAN", "starting_structure": "a calculated one from the Alexandria database"}, "ground_state": {"method": "r²SCAN", "program": "dft", "energy_above_hull_meV_per_atom": 56}, "notes_on_the_results": {"notes": ["By their coarse meshes of k-points, the list's energies can be several meV off.", "The polarisation is averaged over about 0.1 eV, and is negative since it favours the minority spin.", "Another structure of this formula, one from Alexandria in space group Cmmm, lies 42 meV per atom below the crystal.", "This is the lowest state found from 42 collinear starts. The list's distances and energies, per Fe or Co atom, are from rougher runs with fewer k-points, on the structure relaxed from parallel spins. With the two compared states relaxed and with the full k-points, the best other state lies 173 meV per Fe or Co atom higher. The list leaves out further states, from +331 up."]}}